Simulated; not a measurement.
{"formula": "CsAgZnS2", "space_group": "Cmme", "property": "refractive index and optical absorption", "method": {"name": "r²SCAN+rVV10 by independent particles, moved to HSE06's gap, without excitons, local fields, phonons or spin–orbit coupling", "program": "dft", "known_error": "In our tests on 54 crystals with direct gaps over 1.2 eV, it missed the refractive index measured below the gap by 3% on average, while Abbe numbers were about a quarter too high, and absorption near the edge was often only half the measured."}, "notes": ["The onsets share the error of HSE06's gap. In our tests on 80 compounds of Cu or Ag, HSE06 missed the measured gap by 0.35 eV on average, and was usually too narrow.", "The remaining notes are on the crystal's structure and ground state.", "r²SCAN+rVV10 puts Cu's and Ag's filled d levels too high, so such a compound's gap is typically 0.6 to 1.1 eV too narrow, and can close."], "structure": {"cell": {"a": 5.942, "b": 13.575, "c": 6.358}, "sites": [["Cs", "4g", 0, 0.25, 0.2377], ["Ag", "4c", 0, 0, 0], ["Zn", "4b", 0.25, 0, 0.5], ["S", "8m", 0, 0.1007, 0.6954]], "relaxed_in": "r²SCAN+rVV10", "starting_structure": "a calculated one, made by putting other elements into a structure from the Materials Project or the Crystallography Open Database and relaxing it with the learned potential PET-OMat"}, "values": {"refractive_index_at_long_wavelengths": 2.21, "electronic_permittivity": 4.86, "refractive_index_at_589_nm": 2.31, "refractive_index_at_589_nm_by_polarisation": {"along a": 2.37, "along b": 2.21, "along c": 2.34}, "birefringence_at_long_wavelengths": 0.11, "birefringence_at_589_nm": 0.154, "abbe_number": 16, "onset_of_direct_absorption_at_1_per_μm_eV": 3.46, "onset_above_band_gap_eV": 0.2, "onset_of_direct_absorption_at_10_per_μm_eV": 4.03, "direct_absorption_at_589_nm_per_μm": 0, "efficiency_of_an_ideal_solar_cell_0.5_μm_thick_by_direct_absorption_percent": 1.7}, "ground_state": {"method": "r²SCAN+rVV10", "program": "dft", "energy_above_hull_meV_per_atom": 0, "magnetic_order": "none"}, "notes_on_the_results": {"notes": ["Every transition is moved up by 0.61 eV, which makes the least direct gap 3.26 eV, as in HSE06. That is also its band gap.", "The transition across r²SCAN+rVV10's least direct gap, at Γ, is forbidden or nearly so: its Kane energy 2|p|²/m is under 0.01 eV. The first transition at that point whose mean Kane energy is 1 eV or more lies 0.42 eV higher.", "Some polarisation reaches 1 per μm at 3.34 eV, and at 3.66 eV all of them do, a spread of 0.32 eV. By axis, it is first reached at 3.47 eV along a, 3.66 eV along b and 3.34 eV along c.", "Up to 10 eV, the mean ε₂, smoothed by 0.1 eV, has a peak of 8.0 at 6.2 eV."]}, "run_times": {"this_property": ["HSE06 single point with band energies (10 atoms, 36 k-points, bands at 3 k-points): 12 s on 16 vCPUs (AMD EPYC).", "r²SCAN+rVV10 single point with independent-particle optics (10 atoms, 72 k-points, 99 bands, k·p interpolation between the k-points): 48 s on 4 vCPUs (AMD EPYC).", "r²SCAN+rVV10 single point with independent-particle optics (10 atoms, 72 k-points, 1 k-point for the optics, 21 empty bands): 25 s on 4 vCPUs (AMD EPYC).", "Together these used 8.1 vCPU-minutes."]}}